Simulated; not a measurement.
{"formula": "ScPSe", "space_group": "Pnma", "property": "plasma frequency and Fermi velocity", "method": {"name": "r²SCAN", "program": "The DFT code and BoltzTraP2 26.3.1", "known_error": "In our tests on 28 metals, its plasma frequencies missed the measured ones by 13% in the median and were mostly too high, most of all in the magnets Fe and FeSn, at 1.7 and 2.6 times the measured."}, "notes": ["BoltzTraP2 interpolated the bands from 1127 irreducible k-points. The sums over the Fermi surface are at 300 K, without spin–orbit coupling. The plasma frequency is Drude's, unscreened. All electrons are taken to have one mean free path λ, which isn't calculated. Correlations that make electrons heavier are left out."], "caution": "Some of these results are doubtful; see the notes after them.", "structure": {"cell": {"a": 6.842, "b": 3.602, "c": 8.954}, "sites": [["Sc", "4c", 0.2239, 0.25, 0.1641], ["P", "4c", 0.0933, 0.25, 0.4618], ["Se", "4c", 0.0812, 0.25, 0.8503]], "relaxed_in": "r²SCAN", "starting_structure": "a calculated one from the Alexandria database"}, "values": {"plasma_frequency_eV": 0.47, "rms_fermi_velocity_1e5_m_per_s": 2.1, "resistivity_times_mean_free_path_1e-16_ohm_m2": 500, "lowest_plasma_frequency_eV": 0.3, "highest_plasma_frequency_eV": 0.55, "resistivity_times_mean_free_path_along_best_axis_1e-16_ohm_m2": 385, "resistivity_times_mean_free_path_along_worst_axis_1e-16_ohm_m2": null}, "ground_state": {"method": "r²SCAN", "program": "dft", "energy_above_hull_meV_per_atom": 71, "magnetic_order": "none"}, "notes_on_the_results": {"notes": ["The plasma frequency is 0.55 eV along b, 0.52 along a and 0.30 along c, with a root mean square of 0.47. On their own k-mesh, these sums have 0.035 states per eV and atom at the Fermi level.", "The resistivity times λ is 385 × 10⁻¹⁶ Ω m² along b, 403 along a and 1100 along c, with a harmonic mean of 500. A product of over 999 isn't given as a value, since it is only rough, and the k-mesh's noise can make it far too low.", "In this method it has few carriers, whose number rests on a slight overlap of the bands, so these figures are only rough.", "The remaining notes are on the crystal's structure and ground state.", "The ground state's bands, in r²SCAN, touch or overlap only slightly, and that functional can close a real gap."]}, "run_times": {"this_property": ["r²SCAN single point with band energies, 7 runs (12 atoms, 192 k-points): from 8 s (bands at 168 k-points) to 33 s (bands at 1,127 k-points) on 16 vCPUs, summing to 1.9 min.", "BoltzTraP2, band interpolation and Boltzmann transport, 4 runs (12 atoms, 4 bands): from 2 s (74 irreducible k-points) to 8 s (1,127 irreducible k-points) on 4 vCPUs (AMD EPYC), summing to 15 s.", "Together these used 31 vCPU-minutes."]}}